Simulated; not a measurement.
{"formula": "Ca3Ag3Zn2", "space_group": "Cmcm", "property": "optical response and colour of a metal", "method": {"name": "r²SCAN", "program": "dft", "known_error": "In our tests on 21 metals, its reflectance near 633 nm missed the measured one by 4 percentage points in the median, but by 19 to 28 in copper, TiN and AuAl₂, and in an earlier test by 38 in VN."}, "notes": ["The spectrum is that of independent particles, without local fields or spin–orbit coupling. The free electrons' damping isn't calculated, but taken as 0.1 eV. The transitions between bands are smeared by 0.1 eV, and their lifetimes, which would smooth peaks and dips, are left out.", "A reflectance is a flat surface's at normal incidence, and the colour is that of its mirror reflection in daylight. They and ε are means over polarisations. The film is free-standing and has that mean ε, and the sunlight is AM1.5G. The sphere is far smaller than the wavelength, and a value for a range is a mean over photon energy.", "r²SCAN puts the filled d bands of Ag too high, so any transitions from them begin too low, in a true metal by some tenths of an eV.", "The lowest plasmon is taken as the first energy at which ε₁ rises through zero with an ε₂ under 2, or under 5 if that zero is sharp. The strongest peak of energy loss can lie far higher. Over 8 eV ε₁ often grazes zero, so the plasmon can be many eV wide, and another zero could have counted. Its energy hasn't been tested against measurement."], "structure": {"cell": {"a": 4.483, "b": 10.876, "c": 15.262}, "sites": [["Ca", "4c", 0, 0.1265, 0.25], ["Ca", "8f", 0, 0.4135, 0.106], ["Ag", "4c", 0, 0.8316, 0.25], ["Ag", "8f", 0, 0.1194, 0.0389], ["Zn", "8f", 0, 0.2902, 0.5989]], "relaxed_in": "r²SCAN", "starting_structure": "a calculated one from the Alexandria database"}, "values": {"unscreened_plasma_energy_of_free_electrons_eV": 3.94, "least_unscreened_plasma_energy_over_polarisations_eV": 2.75, "polarisation_of_plasmon_and_onset": "along a", "lowest_plasmon_eV": 8.94, "interband_onset_eV": null, "reflectance_percent": {"450 nm": 72, "550 nm": 74, "633 nm": 73, "650 nm": 73}, "permittivity_at_633_nm": {"ε1": -13, "ε2": 12}, "interband_ε2": {"0.5 eV": 113, "0.75 eV": 58, "1 eV": 39, "1.25 eV": 27, "1.5 eV": 19, "2 eV": 11, "3 eV": 3.4, "5 eV": 3.0}, "plasmonic_quality_−ε1/ε2_at_633_nm": 1.1, "colour_CIELAB": {"L*": 89, "a*": -2, "b*": 1, "C*": 2}, "sunlight_absorbed_by_an_opaque_piece_percent": 25, "daylight_through_a_10_nm_film_percent": 36, "width_of_hyperbolic_range_eV": 0.0, "absorption_of_a_small_sphere_in_water_um2_per_um3": {"400 to 700 nm": 29, "700 to 1350 nm": 3.7}, "mean_interband_ε2_from_800_to_2500_nm": 45}, "ground_state": {"method": "r²SCAN", "program": "dft", "energy_above_hull_meV_per_atom": 3, "magnetic_order": "none"}, "notes_on_the_results": {"notes": ["The free electrons' plasma energy is 3.94 eV (4.7 along a, 2.7 along b and 4.2 along c). The plasmon is given for light polarised along a, where the crystal conducts best. That polarisation's ε₁ first rises through zero at 4.13 eV, but with an ε₂ of 2.1 that is too damped to count as a plasmon. With such a loss a zero counts only if its width is under a fifth of its energy, and this one's width is 1.26 eV. The lowest zero that is sharp, or has little loss, is the plasmon at 8.94 eV.", "Up to 8 eV, the mean ε₂ of the transitions between bands has a local peak of 4.1 at 5.7 eV. For light polarised along a, the ε₂ of the transitions between bands is already over 1 at 0.3 eV, the lowest energy that is looked at, so no onset is given. A clear window, in which it stays under 1 just above the plasmon, is looked for only where the plasmon lies under 5 eV.", "At 633 nm, by axis, ε is −15 + 8.7i along a, −11 + 15i along b and −13 + 11i along c. Depending on the polarisation, it reflects 79% along a, 66% along b and 73% along c, a contrast of 13 points.", "Between 0.5 and 5 eV, a small sphere of it in water absorbs with its most prominent peak at 3.44 eV, where its cross-section for each volume is 158 μm² per μm³ and ε is −3.3 + 1.9i for the polarisation that absorbs most. The sphere's plasmon needs ε₁ near −3.5 and a small ε₂.", "From 4.13 eV to 4.69 eV, ε₁ is negative for one polarisation and positive for another, and that is the widest of several such stretches. But to count as hyperbolic it has to be larger in size than ε₂ in both, and no such range is 0.05 eV wide. Within that stretch it comes nearest at 4.40 eV, where ε is 0.52 + 2.9i along a, −0.79 + 2.0i along b and −0.60 + 2.2i along c."]}, "run_times": {"this_property": ["r²SCAN single point with independent-particle optics (16 atoms, 160 k-points, 40-point k-mesh for the optics, 248 bands, k·p interpolation between the k-points): 2.2 min on 4 vCPUs (AMD EPYC)."]}}